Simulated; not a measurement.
{"formula": "La3Ga5SnO14", "space_group": "P321", "property": "piezoelectric response", "method": {"name": "r²SCAN, from the Berry phases and stresses of strained cells, the Born charges and the vibrations at Γ, at 0 K", "program": "dft", "known_error": "In our tests of r²SCAN on three crystals like wurtzite, d₃₃ was 2 to 20% from the measured one, and a soft crystal's coefficients, or those whose electrons' and atoms' parts largely cancel, can be much further off."}, "notes": ["The values leave out spin–orbit coupling.", "The remaining notes are on the crystal's structure and ground state.", "The gap in r²SCAN is typically 20 to 30% too narrow, by our tests."], "caution": "Some of these results are doubtful; see the notes after them.", "structure": {"cell": {"a": 8.281, "c": 5.167}, "sites": [["La", "3e", 0.4279, 0, 0], ["Ga", "2d", "1/3", "2/3", 0.4697], ["Ga", "3f", 0.7558, 0, 0.5], ["Sn", "1a", 0, 0, 0], ["O", "2d", "1/3", "2/3", 0.8191], ["O", "6g", 0.0828, 0.2266, 0.7585], ["O", "6g", 0.147, 0.6886, 0.3049]], "relaxed_in": "r²SCAN", "starting_structure": "a measured one from the Crystallography Open Database"}, "values": {"largest_longitudinal_e_C_per_m2": null, "largest_longitudinal_d_pC_per_N": null, "largest_shear_d_pC_per_N": null, "size_of_hydrostatic_d_pC_per_N": null, "largest_longitudinal_g_mV_m_per_N": null, "largest_thickness_coupling_k2_percent": null, "largest_shear_thickness_coupling_k2_percent": null, "largest_clamped_film_e31f_C_per_m2": null, "largest_harvesting_figure_GPa": null, "e_C_per_m2": null, "d_pC_per_N": null}, "ground_state": {"method": "r²SCAN", "program": "dft", "energy_above_hull_meV_per_atom": 0, "magnetic_order": "none"}, "notes_on_the_results": {"notes": ["No reliable coefficients were found. The lowest vibration at Γ has a frequency of 20i cm⁻¹, which is within its error of zero, so the calculation can't tell whether the crystal would distort. That vibration's kinetic energy is 64% O and 27% La."]}, "run_times": {"this_property": ["r²SCAN DFPT Γ-point phonons, permittivity and Born charges with their ground state (23 atoms, 36 k-points, 36-point k-mesh for the density and further k-points of its own for the field's response): 80 s on 16 vCPUs (AMD EPYC)."]}}